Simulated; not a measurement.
{"formula": "Ba2Pt3AgSb4", "space_group": "P-4m2", "property": "electric field gradients and quadrupole couplings", "method": {"name": "r²SCAN+rVV10", "program": "dft", "known_error": "These runs use's own PAW data, which differ from the ground state's."}, "notes": ["The gradients are for atoms at rest. Vzz is the tensor's principal value of largest size. A coupling is the size of eQVzz/h, for the isotope's tabulated quadrupole moment Q (Stone, IAEA, INDC(NDS)-0833, 2021). A site's number counts its element's sites in the structure's order.", "Spin–orbit coupling is left out, which can move the gradients at and beside Pt and Sb. In our tests it moved some heavy elements' by next to nothing, and Bi's in Bi₂Se₃ by over half."], "caution": "Some of these results are doubtful; see the notes after them.", "values": {"sites": {"Ba": {"Vzz_1e21_V_per_m2": -2.3, "asymmetry": 0.65, "isotope": "137Ba", "quadrupole_coupling_size_MHz": 13.1, "highest_NQR_line_MHz": 7.01}, "Pt1": {"Vzz_1e21_V_per_m2": -4.78, "asymmetry": 0.0, "Vzz_axis": "along c"}, "Pt2": {"Vzz_1e21_V_per_m2": -6.57, "asymmetry": 0.17, "Vzz_axis": "along c (towards a neighbouring Sb)"}, "Ag": {"Vzz_1e21_V_per_m2": -1.5, "asymmetry": 0.0}, "Sb1": {"Vzz_1e21_V_per_m2": -17.1, "asymmetry": 0.0, "isotope": "121Sb", "quadrupole_coupling_size_MHz": 225, "highest_NQR_line_MHz": 67.5}, "Sb2": {"Vzz_1e21_V_per_m2": -16.8, "asymmetry": 0.0, "isotope": "121Sb", "quadrupole_coupling_size_MHz": 220, "highest_NQR_line_MHz": 66.1}, "Sb3": {"Vzz_1e21_V_per_m2": -7.27, "asymmetry": 0.24, "isotope": "121Sb", "quadrupole_coupling_size_MHz": 95.4, "highest_NQR_line_MHz": 28.3}}}, "structure": {"cell": {"a": 4.777, "c": 10.73}, "sites": [["Ba", "2g", 0, 0.5, 0.2457], ["Pt", "1a", 0, 0, 0], ["Pt", "2g", 0, 0.5, 0.6165], ["Ag", "1b", 0.5, 0.5, 0], ["Sb", "1c", 0.5, 0.5, 0.5], ["Sb", "1d", 0, 0, 0.5], ["Sb", "2g", 0, 0.5, 0.8674]], "relaxed_in": "r²SCAN+rVV10", "starting_structure": "a calculated one from the Alexandria database"}, "ground_state": {"method": "r²SCAN+rVV10", "program": "dft", "energy_above_hull_meV_per_atom": 16, "magnetic_order": "none"}, "notes_on_the_results": {"notes": ["At Pt1, a coarser mesh of k-points changes the gradient by 6%.", "By Löwdin's projections in the DFT code, Pt1's d orbitals hold 9.16 electrons, and dxy + dx²−y² − (dxz + dyz)/2 − dz² is +0.02, with z along the axis of Vzz; Pt2's d orbitals hold 9.06 electrons, and dxy + dx²−y² − (dxz + dyz)/2 − dz² is −0.05, with z along the axis of Vzz. These counts move charge from anions to cations, so they compare only between sites with like neighbours, and to about 0.03 electron. A positive imbalance makes Vzz more positive, but uneven p orbitals, which aren't counted, often outweigh it.", "The gradient at Pt1 and Pt2 is what is left of large parts that cancel.", "At Ba, Ag, Sb1, Sb2 and Sb3, a coarser mesh of k-points may change the gradient by up to a quarter, or by 0.04 × 10²¹ V/m² where it is small.", "We haven't compared a gradient at Pt1 and Pt2 with measurement, so the known error doesn't cover it."]}, "run_times": {"this_property": ["r²SCAN+rVV10 single point with electric field gradients (10 atoms, 1,620 k-points): 4.5 min on 4 vCPUs (Intel Xeon).", "r²SCAN+rVV10 single point with electric field gradients on a coarser k-mesh as a check (10 atoms, 768 k-points): 2.3 min on 4 vCPUs (Intel Xeon).", "r²SCAN+rVV10 single point (10 atoms, 384 k-points): 53 s on 4 vCPUs (AMD EPYC).", "Together these used 31 vCPU-minutes."]}}